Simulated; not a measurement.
{"formula": "Li4P2O7", "space_group": "C2/c", "property": "relaxed structure and formation energy", "method": {"name": "r²SCAN", "program": "dft", "known_error": "On oxides and halides in our tests, it missed measured formation enthalpies by 0.07 eV per atom and volumes by 1% on average. Its competing phases and elements may have used any of our builds. Put on one zero, their energies agreed within 0.13 meV per atom in nine of ten, but about one magnetic run in fifty ended in another state."}, "notes": ["The hull is built from a list of measured and predicted phases of these elements, in the same method. Most of those were relaxed by a learned potential and then loosely by DFT, which in a few left the potential's cell as it was.", "A label such as Li1 counts that element's sites, in the structure's order.", "The formation energy is relative to bcc Li, black P (measured enthalpies usually start from red P or else from white P, which lies higher) and O₂ molecules.", "The gap in r²SCAN is typically 20 to 30% too narrow, by our tests."], "values": {"formation_energy_eV_per_atom": -2.539, "energy_above_hull_meV_per_atom": 0, "cohesive_energy_eV_per_atom": 5.07, "band_gap_eV": 6.36, "gap_is_direct": false, "least_direct_gap_eV": 6.43, "density_g_per_cm3": 2.33, "volume_Å3_per_atom": 11.08, "magnetic_order": "none", "dimensions_of_bonding": 3, "is_polar": false, "nearest_neighbours_Å": {"P–O": 1.51, "Li–O": 1.86}, "neighbours": {"Li1": "4 O at 1.86 to 2.00 Å [LiO₄ tetrahedron, angles 93 to 126°]", "Li2": "4 O at 1.97 to 2.02 Å [LiO₄, with angles of 84 to 126°]", "P": "4 O at 1.51 to 1.62 Å", "O1": "2 P at 1.62 Å (132° apart)", "O2": "1 P at 1.51 Å and 2 Li at 1.86 and 1.93 Å", "O3 and O4": "1 P at 1.52 to 1.53 Å and 3 Li at 1.97 to 2.02 Å"}, "shortest_distances_of_other_pairs_Å": {"Li–Li": 2.61}, "lowest_mixture_of_other_formulas": [{"formula": "Li3PO4", "space_group": "Pmn2_1", "share_of_atoms": 0.615, "formation_energy_eV_per_atom": -2.588, "structure_is_from": "the Materials Project"}, {"formula": "LiPO3", "space_group": "P2/c", "share_of_atoms": 0.385, "formation_energy_eV_per_atom": -2.458}], "energy_above_that_mixture_meV_per_atom": -1}, "measured": ["Measured on Li4P2O7 (P21/c): volume 10.96 Å³/atom (diffraction)."], "structure": {"cell": {"a": 12.98, "b": 5.104, "c": 8.974, "beta": 104.28}, "sites": [["Li", "8f", 0.0813, 0.1563, 0.0428], ["Li", "8f", 0.2346, 0.11, 0.8521], ["P", "8f", 0.1054, 0.3689, 0.3597], ["O", "4e", 0, 0.4976, 0.25], ["O", "8f", 0.0687, 0.1848, 0.4674], ["O", "8f", 0.1641, 0.3924, 0.9397], ["O", "8f", 0.1664, 0.2271, 0.2577]], "relaxed_in": "r²SCAN", "before_relaxation": {"source": "a calculated one from the Materials Project", "space_group": "P2_1/c", "cell": {"a": 8.597, "b": 5.301, "c": 13.953, "beta": 112.16}, "sites": [["Li", "4e", 0.0394, 0.1877, 0.0819], ["Li", "4e", 0.0564, 0.1804, 0.8092], ["Li", "4e", 0.3857, 0.1341, 0.2337], ["Li", "4e", 0.449, 0.1581, 0.9193], ["P", "4e", 0.2348, 0.656, 0.1104], ["P", "4e", 0.2552, 0.6554, 0.8931], ["O", "4e", 0.0818, 0.6747, 0.5948], ["O", "4e", 0.1011, 0.6893, 0.3263], ["O", "4e", 0.2092, 0.5756, 0.9923], ["O", "4e", 0.2305, 0.0983, 0.6597], ["O", "4e", 0.2662, 0.0991, 0.3433], ["O", "4e", 0.4024, 0.7017, 0.6614], ["O", "4e", 0.4186, 0.6978, 0.4328]]}}, "notes_on_the_results": {"notes": ["DFT reaches this structure both by itself and after a learned potential has taken the relaxation's first steps. No distortion of lower symmetry was looked for, except any that an order of spins or orbitals brings, so the crystal may be unstable against one.", "The crystal's relaxation began in space group P2_1/c with 52 atoms in the primitive cell, and ended within 0.03 Å of the higher symmetry of space group C2/c.", "Through its 4 O, Li1 shares edges with 2 Li, and corners with 2 Li (Li–O–Li 96 to 109°) and 4 P. Through its 4 O, Li2 shares edges with 2 Li, and corners with 4 Li (Li–O–Li 96 to 109°) and 4 P. Through its 4 O, P shares corners with 8 Li and 1 P (P–O–P 132°).", "Another structure of this formula, a measured one (COD 1536771) in space group P2_1/c, lies 3 meV per atom below the crystal, which counts as a tie, and its volume is about 2% smaller.", "No moments survive from a start with parallel spins.", "The band gap is indirect, from a point near k = (0.44, 0, −0.26) to Γ. At their nearest, the two edges' k-points lie 0.25 Å⁻¹ apart. The least direct gap lies at a point near k = (0.08, 0, −0.08). Here k is in the reciprocal axes of the conventional cell."]}, "run_times": {"relaxation_and_ground_state": ["The learned potential PET-MAD, first guess at the structure, which DFT may not use (52 atoms): 32 s on 4 vCPUs (AMD EPYC).", "r²SCAN single point, 4 runs: from 6 s (26 atoms, 36 k-points, spin-polarised) to 18 s (52 atoms, 18 k-points, spin-polarised) on 16 vCPUs (AMD EPYC), summing to 47 s.", "r²SCAN relaxation, 4 runs: from 7 s (26 atoms, 36 k-points, 2 steps) to 20 s (52 atoms, 72 k-points, 2 steps) on 16 vCPUs (AMD EPYC), summing to 61 s.", "r²SCAN single point with band energies (26 atoms, 36 k-points, bands at 78 k-points): 10 s on 16 vCPUs (AMD EPYC).", "r²SCAN single point with band energies, 2 runs (26 atoms, 36 k-points): 11 s (bands at 11 k-points) and 13 s (bands at 16 k-points) on 4 vCPUs (AMD EPYC).", "Together these used 35 vCPU-minutes."]}}